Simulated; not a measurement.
{"formula": "ZrPd8Al2", "space_group": "Immm", "property": "Bader charges", "method": {"name": "r²SCAN, with Bader's analysis of the density", "program": "our DFT code", "known_error": "In our tests on over 100 crystals, our DFT code's and VASP's mean charges of an element differed by 0.01 e in the median, and by about 0.3 e at most, in perchlorates, where our DFT code's match a calculation with all the electrons."}, "notes": ["Sites are numbered by element in the order of the structure's list, and are given only where an element's atoms differ by 0.05 e or more.", "A Bader charge is not an oxidation state: in a salt it's usually smaller, and in an alloy it also counts how the atoms share the space.", "Our own script averages the atoms' charges, and gives any maximum of the density on a bond between two like atoms of a non-metal or metalloid to those atoms.", "Electrons between the atoms, as in an electride, count as an atom's unless the density has a maximum there."], "values": {"mean_charges_e": {"Zr": 1.8, "Pd": -0.69, "Al": 1.87}, "charges_of_unlike_sites_e": {"Pd1": -0.58, "Pd2": -0.47, "Pd3": -0.86}, "mean_basin_volumes_Å3": {"Zr": 12.3, "Pd": 18.2, "Al": 6.3}}, "structure": {"cell": {"a": 4.017, "b": 6.898, "c": 12.298}, "sites": [["Zr", "2a", 0, 0, 0], ["Pd", "4h", 0, 0.1987, 0.5], ["Pd", "4j", 0.5, 0, 0.1492], ["Pd", "8l", 0, 0.2809, 0.1652], ["Al", "4i", 0, 0, 0.3132]], "relaxed_in": "r²SCAN", "starting_structure": "a calculated one from the Alexandria database"}, "ground_state": {"method": "r²SCAN", "program": "our DFT code", "energy_above_hull_meV_per_atom": 55, "magnetic_order": "none"}, "run_times": {"this_property": ["Our DFT code, r²SCAN single point with Bader charges (11 atoms, 480 k-points): 44 s on 4 vCPUs (Intel Xeon)."]}}